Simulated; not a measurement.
{"material": "amorphous SiO₂/largely crystalline HfO₂ with an oxide layer of 75% Al and 25% V", "family": "dipole layers between amorphous silica and largely crystalline hafnia", "design": {"dopant": "V", "codopant": "Al", "share": 75}, "added_cations_1e14_per_cm2": {"Al": 5.44, "V": 1.81}, "method": "Learned potentials made this structure. NEP89 quenched the two films, and PET-MAD relaxed them, and then, with every mass set to 25 u, melted the middle of the stack at 5000 K, held it at 3200 K for 4.5 ps, cooled it to 1400 K in 9 ps and then to 100 K, and relaxed it. r²SCAN at 500 eV (PAW, Γ point, dipole correction) then relaxed it for up to 12 steps, towards 0.12 eV/Å. Atoms tagged 0 stayed where the potentials put them, and those tagged 2 moved as one body. The undoped stacks' and crystalline oxides' values were calculated beforehand in the DFT code, with the same PAW files. A threshold shift is the vacuum step of a blank, which is the same stack with a layer of HfO₂, less this stack's.", "check_against_measurements": "This method missed its check: for six elements, differences between mean shifts were 0.32 V off, where 0.25 was allowed and predicting no change gives 0.44. That supports a large change's direction, and not its size. The other quantities are unchecked. Measured with Al alone, in other stacks: +40 mV for each 10¹⁴/cm² (Suarez-Segovia et al., IEEE Electron Device Letters), and +0.12 V for 0.56 nm of its oxide (Zheng et al., IEEE Transactions on Electron Devices, 2022). No measured shift was compared for V.", "limits": "There is no silicon channel, gate metal or fixed charge, and the layer was put at the interface by hand. The potentials have no explicit long-range electrostatics. PET-MAD's energies favour large dipoles more than r²SCAN's do, so it probably exaggerates differences between layers. The slab's free faces can set its gap. The melt's height is fixed by an assumed volume for each oxide, which the added thickness mostly repeats.", "note": "This is one small glass. Its step scatters from glass to glass by 0.6 to 1.2 V, depending on the layer, so only the mean of many is a prediction. A state's shares are as the DFT code divides it among the atoms, and another division would give other shares.", "zero_of_the_shifts": "The blank only adds HfO₂ to HfO₂, which should shift nothing, yet its vacuum step lies 0.26 ± 0.05 V from that of the stack with no layer, for an unknown cause. So the zero of these shifts is unsure by about that much, and those from the blank were mostly more negative than the measured ones.", "threshold_shift_of_all_cells_V": {"mean": 0.284, "standard_error": 0.077, "cells": 127, "mean_from_the_stack_with_no_layer": 0.555}, "r2SCAN": {"vacuum_step_hafnia_less_silica_eV": -2.315, "slab_gap_eV": 1.828, "highest_filled_state_shares": {"O": 0.95, "Si": 0.03, "Hf": 0.0, "Al": 0.01, "V": 0.0}, "lowest_empty_state_shares": {"O": 0.28, "Si": 0.01, "Hf": 0.01, "Al": 0.0, "V": 0.69}, "threshold_shift_V": 0.887, "largest_force_left_eV_per_angstrom": 0.08, "dopants": {"Al": {"effective_coordination_number": 4.34, "oxygen_bond_angstrom": 1.812, "share_of_its_oxygens_on_Si": 0.43, "share_of_its_oxygens_on_Hf": 0.57}, "V": {"effective_coordination_number": 3.77, "oxygen_bond_angstrom": 1.728, "share_of_its_oxygens_on_Si": 0.38, "share_of_its_oxygens_on_Hf": 0.62}}, "Si_O_Si_bridges": 40, "oxygens_on_one_Si": 16, "O_O_bonds": 0}, "structure_from_the_learned_potentials": {"cell_angstrom": [10.5, 10.5, 29.0], "elements": "O Si Si Si O O O Si O O O Si Si O Si O Si Si Si O Si O O Si O O O Si Si O O O O O Si O O Si O O Si O O O O Si O O Si O O O O Si O Si O O O Si Si O O Si O O O O O O O O O O O O O O O Hf O O O Hf O O O Hf O O Hf O Hf O O O O Hf O O O Hf O O Hf O O Hf Hf Hf O O O Hf O Hf O O O O O Hf Hf Hf Hf O O O Hf Hf O O Hf O O O Hf Hf Hf O Hf O O O Al O O Al O Al O V O O Al O Al O V Al O O O O O O", "tags": "0011110000011011100100011010011000111010011111001101010011111000110111101221211111121212122121112112222112212112212122121212211112221222112122211111111111111111111111", "positions_angstrom": [[3.377, 3.662, 5.956], [4.443, 4.417, 6.94], [7.208, 6.59, 9.175], [3.038, 2.784, 16.036], [8.231, 10.212, 13.492], [10.003, 8.983, 11.907], [4.053, 10.207, 8.405], [3.452, 9.07, 7.402], [10.32, 10.194, 5.77], [0.429, 7.787, 7.053], [9.6, 4.135, 7.267], [0.271, 7.696, 11.301], [4.853, 0.013, 9.81], [0.727, 4.237, 5.312], [1.603, 4.963, 14.673], [7.698, 1.978, 14.265], [8.881, 8.79, 13.081], [1.226, 7.245, 8.401], [0.24, 4.218, 8.386], [1.801, 5.084, 13.06], [5.361, 7.169, 6.884], [0.87, 9.965, 8.224], [9.397, 2.346, 5.279], [8.455, 1.289, 13.011], [0.931, 1.134, 10.035], [4.699, 8.564, 6.498], [7.828, 2.816, 9.593], [9.644, 3.925, 5.681], [10.428, 0.563, 8.9], [3.676, 0.754, 10.616], [8.93, 0.34, 9.556], [4.219, 6.012, 6.817], [7.773, 5.666, 7.912], [6.551, 6.678, 5.892], [2.278, 1.524, 10.892], [4.961, 4.268, 10.993], [10.131, 3.922, 9.837], [0.819, 9.331, 6.724], [6.5, 5.485, 12.966], [2.749, 7.837, 8.24], [1.814, 3.294, 6.159], [7.934, 7.89, 9.804], [2.154, 2.295, 17.307], [5.469, 9.397, 10.788], [7.569, 4.609, 17.993], [2.563, 6.062, 12.023], [6.019, 4.172, 6.547], [0.948, 5.666, 8.497], [7.642, 1.252, 10.005], [6.201, 0.866, 9.39], [9.992, 1.498, 7.646], [9.979, 1.692, 12.953], [1.41, 1.772, 5.748], [3.63, 4.182, 10.015], [2.364, 9.515, 6.274], [7.235, 5.285, 6.402], [4.066, 6.22, 12.606], [2.607, 3.038, 10.418], [0.503, 7.823, 9.735], [8.599, 3.983, 10.346], [5.342, 5.63, 11.801], [4.112, 3.984, 8.465], [5.928, 7.349, 8.412], [10.37, 1.303, 6.065], [5.857, 6.716, 10.742], [8.689, 4.007, 12.024], [1.483, 3.366, 7.757], [7.627, 1.304, 11.623], [1.72, 7.44, 11.976], [7.798, 5.392, 10.295], [2.79, 5.531, 10.487], [8.346, 4.826, 5.286], [8.696, 5.684, 14.137], [3.373, 5.281, 21.904], [10.372, 0.03, 21.901], [5.588, 3.199, 18.756], [6.872, 7.808, 21.714], [3.13, 9.486, 15.58], [5.402, 5.549, 16.758], [3.294, 9.767, 19.779], [7.293, 7.973, 18.686], [4.872, 8.424, 19.627], [8.359, 10.062, 16.337], [10.373, 3.807, 23.289], [1.619, 0.338, 20.221], [8.621, 2.513, 23.661], [6.674, 10.338, 18.174], [1.622, 1.144, 22.183], [10.027, 5.593, 17.138], [5.122, 7.766, 23.669], [3.373, 3.806, 23.286], [5.172, 0.553, 20.083], [5.124, 1.143, 22.183], [0.773, 8.857, 16.57], [1.894, 8.578, 19.068], [7.652, 7.288, 16.306], [3.371, 2.554, 21.7], [9.238, 4.114, 15.979], [3.551, 0.17, 17.982], [1.626, 4.953, 23.72], [3.372, 0.028, 21.898], [8.623, 6.399, 22.201], [1.622, 2.513, 23.654], [8.456, 5.695, 20.14], [1.141, 7.056, 17.337], [8.623, 10.21, 23.717], [10.373, 5.283, 21.908], [6.653, 9.399, 20.006], [10.372, 9.063, 23.296], [8.655, 1.186, 18.168], [5.171, 7.65, 14.539], [5.123, 2.512, 23.655], [10.365, 2.558, 21.702], [4.717, 6.669, 18.391], [5.123, 4.952, 23.719], [0.121, 9.506, 19.692], [10.364, 7.81, 21.714], [8.62, 7.767, 23.675], [0.033, 0.271, 18.116], [6.871, 2.556, 21.701], [9.821, 6.418, 11.789], [8.622, 1.146, 22.186], [7.054, 4.093, 19.925], [5.125, 6.395, 22.197], [6.874, 3.805, 23.289], [8.224, 2.427, 19.592], [5.452, 5.682, 19.931], [7.188, 4.282, 15.548], [1.759, 0.363, 16.678], [3.373, 9.061, 23.292], [6.875, 5.281, 21.906], [1.624, 10.208, 23.714], [8.563, 6.433, 18.319], [5.122, 10.208, 23.715], [1.62, 7.767, 23.668], [8.624, 4.954, 23.721], [6.537, 6.146, 15.11], [5.231, 1.351, 18.088], [6.873, 9.061, 23.295], [10.086, 7.688, 18.714], [1.623, 6.396, 22.197], [6.874, 0.028, 21.901], [3.37, 7.806, 21.712], [8.63, 10.157, 19.924], [6.705, 8.25, 11.016], [2.022, 1.402, 12.446], [2.47, 1.617, 15.013], [7.081, 8.849, 17.091], [5.257, 8.328, 17.045], [7.257, 0.853, 15.483], [2.904, 4.22, 15.33], [4.707, 8.968, 15.512], [7.656, 7.839, 12.531], [5.85, 10.278, 15.417], [0.998, 1.465, 13.812], [0.358, 0.385, 15.126], [6.149, 3.814, 16.986], [9.564, 8.252, 14.411], [8.414, 5.666, 12.509], [9.94, 9.45, 15.584], [9.478, 2.487, 16.927], [2.848, 6.34, 18.1], [4.628, 2.657, 16.455], [0.348, 3.914, 14.829], [6.938, 1.899, 16.927], [1.454, 6.34, 15.476]]}, "structure_after_r2SCAN": {"cell_angstrom": [10.5, 10.5, 29.0], "elements": "O Si Si Si O O O Si O O O Si Si O Si O Si Si Si O Si O O Si O O O Si Si O O O O O Si O O Si O O Si O O O O Si O O Si O O O O Si O Si O O O Si Si O O Si O O O O O O O O O O O O O O O Hf O O O Hf O O O Hf O O Hf O Hf O O O O Hf O O O Hf O O Hf O O Hf Hf Hf O O O Hf O Hf O O O O O Hf Hf Hf Hf O O O Hf Hf O O Hf O O O Hf Hf Hf O Hf O O O Al O O Al O Al O V O O Al O Al O V Al O O O O O O", "tags": "0011110000011011100100011010011000111010011111001101010011111000110111101221211111121212122121112112222112212112212122121212211112221222112122211111111111111111111111", "positions_angstrom": [[3.377, 3.662, 5.956], [4.443, 4.417, 6.94], [7.215, 6.584, 9.161], [2.982, 2.619, 16.019], [8.205, 10.1, 13.468], [10.028, 8.925, 11.924], [4.053, 10.207, 8.405], [3.452, 9.07, 7.402], [10.32, 10.194, 5.77], [0.429, 7.787, 7.053], [9.6, 4.135, 7.267], [0.306, 7.64, 11.317], [4.859, -0.016, 9.81], [0.727, 4.237, 5.312], [1.575, 4.82, 14.642], [7.707, 1.844, 14.297], [8.882, 8.688, 13.058], [1.226, 7.245, 8.401], [0.24, 4.218, 8.386], [1.784, 4.996, 13.04], [5.361, 7.169, 6.884], [0.87, 9.965, 8.224], [9.397, 2.346, 5.279], [8.443, 1.189, 13.013], [0.938, 1.13, 10.027], [4.699, 8.564, 6.498], [7.824, 2.796, 9.62], [9.644, 3.925, 5.681], [10.428, 0.563, 8.9], [3.684, 0.708, 10.626], [8.94, 0.333, 9.575], [4.219, 6.012, 6.817], [7.773, 5.666, 7.912], [6.551, 6.678, 5.892], [2.285, 1.474, 10.893], [4.986, 4.209, 10.972], [10.137, 3.905, 9.837], [0.819, 9.331, 6.724], [6.501, 5.392, 12.953], [2.749, 7.837, 8.24], [1.814, 3.294, 6.159], [7.919, 7.883, 9.807], [2.092, 2.128, 17.287], [5.476, 9.371, 10.794], [7.466, 4.422, 17.994], [2.566, 5.984, 12.026], [6.019, 4.172, 6.547], [0.948, 5.666, 8.497], [7.642, 1.23, 10.017], [6.203, 0.843, 9.401], [9.992, 1.498, 7.646], [9.964, 1.596, 12.962], [1.41, 1.772, 5.748], [3.641, 4.136, 10.015], [2.364, 9.515, 6.274], [7.235, 5.285, 6.402], [4.064, 6.101, 12.626], [2.636, 2.992, 10.454], [0.517, 7.806, 9.752], [8.607, 3.975, 10.34], [5.344, 5.564, 11.794], [4.112, 3.984, 8.465], [5.928, 7.349, 8.412], [10.37, 1.303, 6.065], [5.831, 6.679, 10.754], [8.679, 3.972, 12.012], [1.483, 3.366, 7.757], [7.603, 1.254, 11.639], [1.758, 7.387, 11.99], [7.819, 5.389, 10.291], [2.796, 5.479, 10.487], [8.346, 4.826, 5.286], [8.648, 5.594, 14.158], [3.297, 4.884, 21.903], [10.296, -0.367, 21.9], [5.52, 2.97, 18.738], [6.796, 7.411, 21.713], [3.069, 9.276, 15.54], [5.341, 5.352, 16.728], [3.222, 9.542, 19.728], [7.214, 7.739, 18.676], [4.785, 8.198, 19.619], [8.3, 9.871, 16.318], [10.297, 3.41, 23.288], [1.551, 0.102, 20.201], [8.545, 2.116, 23.66], [6.618, 10.119, 18.167], [1.546, 0.747, 22.182], [9.968, 5.394, 17.122], [5.046, 7.369, 23.668], [3.297, 3.409, 23.285], [5.1, 0.302, 20.061], [5.048, 0.746, 22.182], [0.714, 8.685, 16.572], [1.811, 8.375, 19.017], [7.608, 7.096, 16.31], [3.295, 2.158, 21.699], [9.202, 3.929, 15.919], [3.473, -0.031, 17.949], [1.55, 4.556, 23.719], [3.296, -0.369, 21.897], [8.546, 6.002, 22.2], [1.546, 2.116, 23.653], [8.389, 5.452, 20.132], [1.083, 6.877, 17.325], [8.547, 9.813, 23.716], [10.297, 4.886, 21.907], [6.576, 9.146, 19.98], [10.296, 8.666, 23.295], [8.604, 1.024, 18.14], [5.173, 7.511, 14.521], [5.047, 2.115, 23.654], [10.289, 2.161, 21.701], [4.673, 6.451, 18.373], [5.047, 4.555, 23.718], [0.037, 9.308, 19.654], [10.288, 7.413, 21.714], [8.544, 7.37, 23.675], [-0.036, 0.087, 18.103], [6.795, 2.159, 21.7], [9.864, 6.362, 11.82], [8.546, 0.749, 22.185], [6.973, 3.854, 19.901], [5.049, 5.998, 22.196], [6.798, 3.408, 23.288], [8.175, 2.26, 19.552], [5.348, 5.454, 19.946], [7.147, 4.103, 15.538], [1.705, 0.2, 16.657], [3.297, 8.664, 23.292], [6.799, 4.884, 21.905], [1.548, 9.811, 23.713], [8.503, 6.206, 18.31], [5.046, 9.811, 23.714], [1.544, 7.37, 23.667], [8.548, 4.557, 23.72], [6.508, 5.961, 15.087], [5.17, 1.135, 18.059], [6.797, 8.664, 23.294], [9.995, 7.509, 18.691], [1.547, 5.999, 22.196], [6.798, -0.369, 21.9], [3.294, 7.409, 21.711], [8.555, 9.983, 19.948], [6.686, 8.201, 11.016], [2.011, 1.282, 12.438], [2.416, 1.439, 15.009], [7.029, 8.64, 17.082], [5.196, 8.156, 17.028], [7.217, 0.671, 15.454], [2.863, 4.043, 15.291], [4.662, 8.81, 15.487], [7.668, 7.734, 12.498], [5.77, 10.151, 15.412], [0.976, 1.283, 13.792], [0.311, 0.202, 15.096], [6.085, 3.617, 16.958], [9.531, 8.111, 14.384], [8.424, 5.631, 12.514], [9.894, 9.278, 15.577], [9.425, 2.313, 16.898], [2.804, 6.171, 18.087], [4.57, 2.472, 16.441], [0.317, 3.779, 14.79], [6.881, 1.702, 16.913], [1.427, 6.18, 15.477]]}, "run_times": ["melt and quench of 2 cells with the learned potential PET-MAD, 64 runs (166 atoms): 2,394 to 5,449 s each on 4 vCPUs (AMD EPYC, Intel Xeon).", "r²SCAN relaxation, 128 runs (166 atoms): 111 to 646 s each on 16 vCPUs (AMD EPYC, Intel Xeon).", "HSE06 single point, 4 runs (166 atoms): 408 to 1,117 s each on 16 vCPUs (AMD EPYC, Intel Xeon)."]}